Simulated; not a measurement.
{"formula": "Mo2Pd4Pt3", "space_group": "P-1", "property": "plasma frequency and Fermi velocity", "method": {"name": "r²SCAN", "program": "The DFT code and BoltzTraP2 26.3.1", "known_error": "In our tests on 28 metals, its plasma frequencies missed the measured ones by 13% in the median and were mostly too high, most of all in the magnets Fe and FeSn, at 1.7 and 2.6 times the measured."}, "notes": ["BoltzTraP2 interpolated the bands from 6470 irreducible k-points. The sums over the Fermi surface are at 300 K, without spin–orbit coupling. The plasma frequency is Drude's, unscreened. All electrons are taken to have one mean free path λ, which isn't calculated. Correlations that make electrons heavier are left out."], "structure": {"cell": {"a": 4.803, "b": 4.831, "c": 6.131, "alpha": 82.74, "beta": 75.09, "gamma": 80.61}, "sites": [["Mo", "2i", 0.4459, 0.8994, 0.2157], ["Pd", "2i", 0.2289, 0.4436, 0.1148], ["Pd", "2i", 0.3364, 0.6628, 0.6674], ["Pt", "1a", 0, 0, 0], ["Pt", "2i", 0.117, 0.2126, 0.5607]], "relaxed_in": "r²SCAN", "starting_structure": "a calculated one from the Alexandria database"}, "values": {"plasma_frequency_eV": 3.37, "rms_fermi_velocity_1e5_m_per_s": 3.08, "resistivity_times_mean_free_path_1e-16_ohm_m2": 14.7, "lowest_plasma_frequency_eV": 2.93, "highest_plasma_frequency_eV": 3.67, "resistivity_times_mean_free_path_along_best_axis_1e-16_ohm_m2": 12.7, "resistivity_times_mean_free_path_along_worst_axis_1e-16_ohm_m2": 19.2}, "ground_state": {"method": "r²SCAN", "program": "dft", "energy_above_hull_meV_per_atom": 62, "magnetic_order": "none"}, "notes_on_the_results": {"notes": ["The plasma frequency is 3.67 eV at 21° from a, 3.47 at 16° from the normal to the ab plane and 2.93 at 18° from b, with a root mean square of 3.37. On their own k-mesh, these sums have 0.69 states per eV and atom at the Fermi level.", "The resistivity times λ is 12.7 × 10⁻¹⁶ Ω m² at 22° from the normal to the bc plane, 13.7 at 14° from c and 19.2 at 25° from b, with a harmonic mean of 14.7."]}, "run_times": {"this_property": ["r²SCAN single point with band energies, 13 runs (9 atoms, 320 k-points): from 13 s (bands at 1,079 k-points) to 65 s (bands at 1,065 k-points) on 16 vCPUs, summing to 5.6 min.", "BoltzTraP2, band interpolation and Boltzmann transport, 3 runs (9 atoms, 7 bands): from 3 s (302 irreducible k-points) to 15 s (2,129 irreducible k-points) on 4 vCPUs (Intel Xeon), summing to 23 s.", "BoltzTraP2, band interpolation and Boltzmann transport (9 atoms, 7 bands, 6,470 irreducible k-points): 2.5 min on 32 vCPUs (AMD EPYC).", "Together these used 2.9 vCPU-hours."]}}